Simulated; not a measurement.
{"formula": "TlCdFeF6", "space_group": "P-31c", "property": "magnetic ground state among collinear orders", "method": {"name": "r²SCAN+U (U = 2.5 eV on Fe)", "program": "dft", "known_error": "On oxides and halides with a U in our tests, it told rightly whether a magnet has a net moment or is an antiferromagnet in 158 of 184, missed measured ordered moments by 0.3 μB on average, and gave an order to 10 of 11 that really have none. Its competing phases and elements may have used any of our builds. Put on one zero, their energies agreed within 0.13 meV per atom in nine of ten, but about one magnetic run in fifty ended in another state."}, "notes": ["The moments are spins alone, and a site's is that within a sphere whose radius is about 0.4 of its atom's shortest bond.", "The values with spin–orbit coupling rest on a further run, with no atom moved and the spins started along c. All the others leave it out.", "In our tests on five chlorides and bromides, the gap in r²SCAN with a U was up to 1.5 eV too narrow. We have tested no fluoride, whose gap may be several eV too narrow."], "caution": "Some of these results are doubtful; see the notes after them.", "values": {"magnetic_order": "antiferromagnetic", "kind_of_order_is_decided_in_this_method": true, "net_moment_μB_per_formula_unit": 0.0, "site_moments_μB": {"Fe": [4.09, -4.09], "F": [0.09, -0.09]}, "with_spin_orbit": {"sizes_of_spin_moments_μB": {"Fe": 4.09}}, "without_it_on_the_same_k_points": {"sizes_of_spin_moments_μB": {"Fe": 4.09}}, "list_of_orders": [{"order": "spins opposed in 2/3 of the Fe–Fe pairs at 5.69 Å and 1/3 at 6.58 Å", "energy_meV_per_magnetic_atom": -0.6}, {"order": "the ground state's order (spins opposed in none of the Fe–Fe pairs at 5.69 Å and all at 6.58 Å)", "energy_meV_per_magnetic_atom": -0.5}, {"order": "spins opposed in 2/3 of the Fe–Fe pairs at 5.69 Å and half at 6.58 Å", "energy_meV_per_magnetic_atom": -0.5}, {"order": "spins opposed in 2/3 of the Fe–Fe pairs at 5.69 Å and 2/3 at 6.58 Å", "energy_meV_per_magnetic_atom": -0.3}, {"order": "parallel spins", "energy_meV_per_magnetic_atom": 0}]}, "structure": {"cell": {"a": 5.686, "c": 11.401}, "sites": [["Tl", "2b", 0, 0, 0], ["Cd", "2c", "1/3", "2/3", 0.25], ["Fe", "2d", "2/3", "1/3", 0.25], ["F", "12i", 0.0372, 0.3987, 0.6536]], "relaxed_in": "r²SCAN+U (U = 2.5 eV on Fe)", "starting_structure": "a calculated one from the Alexandria database"}, "ground_state": {"method": "r²SCAN+U", "program": "dft", "energy_above_hull_meV_per_atom": 47}, "notes_on_the_results": {"notes": ["By their coarse meshes of k-points, the list's energies can be several meV off.", "The lowest orders that were compared lie within 1 meV per magnetic atom of each other, so in this method the crystal would order only below about 10 K, if at all, unless other pairs of spins couple more strongly.", "Spins are parallel out to 5.69 Å, and opposed in all of the Fe–Fe pairs at 6.58 Å and in all at 8.69 Å. The spins form alternating (001) layers, 5.7 Å apart.", "This is the lowest state found from seven collinear starts. The list's distances and energies, per Fe, are from rougher runs with fewer k-points, on the structure relaxed from parallel spins. With the full k-points, and relaxed only where that promised a gain, this state lies 0.5 meV per Fe below parallel spins. Relaxing this order promised next to no gain, so its structure is the one to which the parallel start relaxed. The order that is lowest in the list has no final run to set against this one, so the pattern of the opposed spins is in doubt. The list leaves out further states, from −0.3 up."]}}